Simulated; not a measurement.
{"formula": "BaZnGaF7", "space_group": "P2_1/c", "property": "point defect", "of": {"defect": "La on Ba's site"}, "method": {"name": "r²SCAN supercell at one k-point, searched from several starting structures in PBEsol, corrected for its size, and set against HSE06's band edges", "program": "VASP 6.6.1, with our DFT code for the band edges and the permittivity, and pydefect 0.10.1 for the correction"}, "notes": ["Charges from +1 to −1 were calculated, in a supercell of 80 atoms whose images lie 10.1 Å apart. There, at one mean-value k-point, away from Γ, VASP relaxed eleven defect structures with PBEsol, and then, with r²SCAN, the best at each charge that the defect held. A relaxation stops, often at its first step in the second functional, once it is predicted to gain under 4 meV more in the first or 8 meV in the second, and that gain is counted. One that runs out of steps may have up to 50 meV left. The size correction (after Kumagai and Oba) uses a static permittivity of 8.1 to 10.3 by axis.", "Only the nearest neighbours are listed, so longer bonds may be left out.", "The remaining notes are on the crystal's structure and ground state.", "The gap of a halide in r²SCAN is typically 25 to 35% too narrow, by our tests."], "caution": "Some of these results are doubtful; see the notes after them.", "structure": {"cell": {"a": 5.381, "b": 10.792, "c": 9.053, "beta": 94.91}, "sites": [["Ba", "4e", 0.2221, 0.1682, 0.0406], ["Zn", "4e", 0.1825, 0.5631, 0.1145], ["Ga", "4e", 0.31, 0.6204, 0.7388], ["F", "4e", 0.0152, 0.5209, 0.7254], ["F", "4e", 0.1106, 0.7329, 0.2096], ["F", "4e", 0.1509, 0.095, 0.5018], ["F", "4e", 0.2886, 0.5919, 0.5304], ["F", "4e", 0.3327, 0.6511, 0.9431], ["F", "4e", 0.4007, 0.2112, 0.7798], ["F", "4e", 0.4997, 0.5294, 0.2376]], "relaxed_in": "r²SCAN", "starting_structure": "a measured one from the Crystallography Open Database"}, "values": {"stable_charges": null, "transition_levels": null}, "ground_state": {"method": "r²SCAN", "program": "our DFT code", "energy_above_hull_meV_per_atom": 0, "magnetic_order": "none"}, "notes_on_the_results": {"notes": ["The band edges are HSE06's, by our DFT code, 7.4 eV apart. Aligned by the mean electrostatic potential, HSE06's valence-band top lies 1.32 eV below r²SCAN's, and its conduction-band bottom 0.46 eV above r²SCAN's, whose gap is 5.62 eV with the supercell's settings. Unless it is said below, a deep level stays put while those edges move, so its depth changes by that edge's shift.", "The defect's levels aren't settled, since at a charge of −1 a run didn't finish or didn't settle.", "The study goes on without counting those runs of the defect, so none of the numbers below is settled. As the Fermi level rises through the gap, the defect's charge goes from +1 to 0. (+1/0) lies 5.12 eV above the valence-band top and 2.28 eV below the conduction-band bottom: its electron traps itself on a single La (one with 12 F neighbours). That comes from the closed shell's own orbital, counted from the band edge, which avoids the self-interaction that spreads such a carrier. This level moves with that edge, so HSE06's shift is no part of its depth. A missing state could only deepen the donor level.", "At a charge of +1, it has 12 F at 2.40 to 3.18 Å, where Ba had 12 F at 2.60 to 3.08 Å. At a charge of 0 the defect has the trapped electron. 100% of its orbital is on one La. The La's 12 bonds to F, of 2.40 to 3.18 Å, change by between −0.12 and +0.33 Å.", "Formation energy, not settled: −0.78 eV with the Fermi level in mid-gap (−4.48 eV at the valence-band top and 0.64 eV at the conduction-band bottom), under the conditions of growth that favour the defect most, with chemical potentials, counted from the elements at 0 K, of −6.42 eV for La and −5.39 eV for Ba, in equilibrium with elemental Ga, solid ZnF₂ from the Materials Project, solid GaF₃ from the Materials Project and solid LaF₃ from the Materials Project. Where the energy is below zero, the defect would form until it had moved the Fermi level.", "At a charge of 0 the defect can capture a hole from the valence-band top, which frees 5.12 eV. Its luminescence isn't settled, since its levels aren't, so these numbers are only for information. The atoms then move, by 4.2 amu^½ Å in mass-weighted distance, and give 1.58 eV to phonons, so the emission peaks at 3.54 eV. Of that relaxation, 0.61 eV is the correction for the cell's size, mostly for the ions' polarisation beyond it. The motion and its forces are only those within the cell. By the forces that set off that motion, the phonons' mean energy is 42 meV, and so the Huang–Rhys factor is 37. That makes the band 0.61 eV wide at half its height in the cold, and 0.74 eV at 300 K. The two states' parabolas cross 2.0 eV up, which is the classical barrier to capture without light. Any error in HSE06's gap passes into these energies.", "At a charge of −1 at least one starting structure didn't settle, or rearranged the whole cell, and is left out. Where La has a partly filled d or f shell, its levels are less sure, since r²SCAN misplaces such a shell. At a charge of −1 the extra electrons spread widely from each of the search's usual starting structures that settled in PBEsol, whose conduction band lies too low. So four distorted starting structures were relaxed again at a k-point where that band lies 0.73 eV higher. The lowest structure that kept those electrons localised was relaxed in r²SCAN at the usual k-point, and kept them there too."], "on_the_method": {"known_error": "Twenty donors' levels were 0.15 eV from measured ones on average, but the seven deeper than 0.1 eV were 0.4 off and the worst 1.4; formation energies were 0.5 eV off for Schottky and Frenkel pairs, nearly all in halides, and a like calculation of neutral oxygen vacancies was 0.8 eV off."}}, "run_times": {"this_property": ["Our DFT code, r²SCAN single point (40 atoms, 24 k-points): 7 s on 16 vCPUs (AMD EPYC 9R45).", "Our DFT code, HSE06 single point with band energies (40 atoms, 12 k-points, bands at 1 k-point): 6.2 min on 16 vCPUs (Intel Xeon).", "Our DFT code, r²SCAN single point with band energies (40 atoms, 40 k-points, bands at 4 k-points): 14 s on 16 vCPUs (AMD EPYC).", "Our DFT code, r²SCAN DFPT Γ-point phonons, permittivity and Born charges with their ground state (40 atoms, 24 k-points, further k-points of its own for the field's response): 2.0 min on 16 vCPUs (AMD EPYC).", "pydefect, finite-size charge corrections, 16 runs: 2 to 3 s each on 4 vCPUs, summing to 36 s.", "Its runs, timed or not, include those on the perfect crystal, and any on an element, but not those behind its hull of competing phases."]}}